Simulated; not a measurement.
{"material": "amorphous Zr₅₁La₂₆Ti₁₂Si₁₁ oxide", "nominal_atomic_percent": {"La": 9.06, "O": 65.16, "Si": 3.83, "Ti": 4.18, "Zr": 17.77}, "how_its_cells_were_made": "The learned potential PET-MAD-S 1.6 cooled 6 melts of about 101 atoms (starting temperature 3600 to 4300 K) at 79 to 96 K/ps, with its pressure corrected to DFT's, to 45% of their starting temperature, and then to 300 K in a few ps. VASP, in r²SCAN+rVV10 without spin, then relaxed each glass's atoms and volume at 0 K. Springs kept the hot anions from pairing. So fast a quench leaves more disorder than a real glass has, and the composition may really crystallise or unmix.", "cell": "Number 2 of 6. One cell's values scatter about the glass's.", "atoms_in_the_cell": {"La": 8, "O": 64, "Si": 4, "Ti": 4, "Zr": 18}, "structure": {"method": "A learned potential's quench, last relaxed in r²SCAN+rVV10 by our DFT code.", "cubic_cell_side_angstrom": 11.122, "positions_angstrom": {"La": [[5.38, 4.25, 10.63], [9.44, 3.37, 10.5], [2.81, 5.82, 4.18], [10.95, 10.92, 4.6], [6.37, 8.72, 11.01], [8.01, 9.77, 6.98], [8.71, 1.64, 2.28], [4.03, 2.28, 5.1]], "O": [[1.98, 1.28, 4.08], [3.29, 7.99, 6.27], [7.02, 0.95, 7.04], [10.28, 4.94, 8.83], [3.98, 10.87, 4.27], [9.15, 6.25, 3.69], [3.08, 5.02, 10.93], [4.08, 0.09, 9.8], [7.19, 8.01, 2.42], [10.09, 0.24, 6.88], [1.43, 10.91, 9.91], [5.23, 6.75, 0.19], [5.27, 9.62, 7.24], [10.73, 5.04, 0.39], [1.27, 6.94, 10.5], [2.93, 0.44, 1.74], [3.35, 9.01, 10.76], [6.53, 5.57, 7.34], [10.39, 7.54, 1.41], [2.56, 7.45, 2.0], [5.87, 10.67, 0.91], [10.18, 1.01, 0.04], [4.47, 5.71, 5.99], [6.98, 10.47, 9.25], [0.97, 2.81, 10.69], [8.99, 7.22, 9.98], [10.08, 2.08, 4.87], [2.61, 9.49, 8.25], [10.84, 4.63, 4.97], [7.63, 4.4, 9.34], [0.17, 1.5, 2.36], [5.62, 2.41, 8.87], [10.62, 8.88, 3.56], [0.5, 9.6, 0.92], [8.77, 3.63, 6.57], [1.56, 10.6, 6.23], [6.49, 4.07, 1.5], [10.52, 9.02, 6.32], [5.91, 3.38, 6.16], [9.5, 6.24, 6.65], [4.48, 2.3, 0.22], [0.31, 2.81, 7.24], [5.87, 7.88, 5.16], [2.24, 3.74, 5.03], [8.45, 8.42, 4.88], [0.7, 6.86, 3.58], [1.75, 5.24, 8.28], [9.78, 3.8, 2.76], [8.67, 9.64, 0.43], [1.04, 6.6, 6.22], [5.38, 1.87, 2.77], [4.01, 7.04, 8.72], [1.79, 9.83, 3.39], [0.43, 8.19, 8.59], [1.31, 4.47, 2.6], [4.83, 4.22, 3.69], [8.92, 1.91, 8.63], [7.38, 3.08, 3.73], [7.0, 5.46, 4.82], [7.2, 7.85, 8.06], [8.85, 10.77, 3.22], [3.98, 0.77, 6.9], [7.77, 1.72, 0.11], [9.89, 10.0, 9.19]], "Si": [[2.88, 10.16, 9.73], [5.99, 3.43, 2.87], [5.89, 4.98, 5.94], [2.7, 0.02, 3.31]], "Ti": [[9.92, 2.06, 6.84], [7.21, 7.32, 4.16], [0.97, 8.48, 2.29], [4.77, 0.94, 1.23]], "Zr": [[10.72, 5.59, 2.3], [8.41, 6.11, 8.39], [7.18, 2.88, 7.78], [5.39, 0.45, 8.31], [8.55, 0.18, 10.22], [0.69, 3.03, 3.83], [10.58, 8.3, 10.48], [1.23, 4.83, 10.24], [0.94, 1.05, 0.5], [0.4, 10.08, 7.86], [0.11, 4.88, 7.03], [8.81, 4.32, 4.57], [10.46, 7.38, 5.14], [3.26, 7.06, 0.16], [2.16, 7.27, 7.88], [8.95, 8.99, 2.36], [5.28, 7.46, 7.18], [3.49, 10.04, 6.16]]}}, "density": {"method": "The volume that VASP's r²SCAN+rVV10 gave after the learned potential's quench.", "known_error": "It was 4% from the measured density (root mean square) in 45 oxide glasses and dense films.", "g_per_cm3": 4.93}, "thermal_conductivity": {"method": "Calculated by the harmonic theory of Allen and Feldman, in r²SCAN+rVV10 without spin, by our plane-wave PAW DFT code. That relaxed the cell's atoms again at its volume, to 0.003 eV/Å, and found its force constants by perturbation theory, at 500 eV and Γ. They were interpolated to 4×4×4 wavevectors, with the long-ranged forces of the Born charges. A mode's diffusivity sums its couplings to the others by the heat flux, and we gave that sum's delta function a Gaussian's standard deviation of 1.1 meV, which is four spacings of the lower half of the modes. The modes have Bose–Einstein statistics, and the structure is frozen at every temperature. Anharmonicity, the long free paths of sound waves, any electrons' heat and a film's interfaces are left out.", "known_error": "It usually reads low, and it failed its check on films. For about 55 bulk oxide glasses at room temperature, it gave a median 0.8 of the measured value, and 0.65 to 1.1 for eight in ten. About a quarter of those were measured as diffusivities, which we multiplied by our own heat capacities. For 19 oxide and nitride films the median was 0.8 too, but that range was 0.5 to 1.6, and it predicted the changes between one laboratory's films no better than assuming none. In–Zn and In–Ga–Zn oxides read 0.45 to 0.75, and no oxide of Hf or Zr could be checked. Other temperatures are nearly unchecked, and the cold values can be much lower still, as Si₃N₄'s was at 100 K.", "cautions": ["Some of these results are doubtful; see the notes after them."], "at_300_k_w_per_m_k": 0.784, "along_x_y_and_z_at_300_k_w_per_m_k": [0.752, 0.866, 0.733], "by_temperature_w_per_m_k": {"100 K": 0.397, "150 K": 0.549, "200 K": 0.657, "250 K": 0.731, "300 K": 0.784, "400 K": 0.848, "500 K": 0.883, "600 K": 0.904}, "notes_on_the_results": {"cautions": ["In this cell, some interpolated modes away from Γ are imaginary, and are left out."]}}, "dielectric_response": {"method": "Perturbation theory in r²SCAN+rVV10 by our DFT code, on a shifted 2×2×2 mesh, with the ions' part from the harmonic modes at Γ. One soft mode can dominate that part in a cell.", "known_error": "These weren't themselves checked against measurements. In 356 oxide cells both constants were a median 2% above those of a method in VASP, whose static constant erred by about 25% against measured oxides. That one was 1.6 to 1.8 times too high for five of nine films with much La or Zr, and only 0.4 to 0.6 of the four highest measured constants, those of Nb₂O₅, SrTa₂O₆, LaLuO₃ and a bismuth borate.", "electronic_dielectric_constant": 4.07, "static_dielectric_constant": 19.7, "mean_born_charges_e": {"La": 4.23, "O": -2.4, "Si": 3.46, "Ti": 4.23, "Zr": 4.94}}, "run_times": ["r²SCAN+rVV10 relaxation, perturbation theory with a field and Allen–Feldman sums in our DFT code (98 atoms): 412 s on 16 vCPUs (AMD EPYC)."]}